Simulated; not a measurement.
{"formula": "Na2H2Te", "space_group": "C2/c", "property": "spin–orbit splittings at the band edges", "method": {"name": "r²SCAN with spin–orbit coupling", "program": "dft", "known_error": "In our tests on 11 semiconductors with no atom heavier than tellurium, r²SCAN's split-off energies were typically 5% under the measured ones (in Carrier and Wei, arXiv:cond-mat/0403409), while its gaps are usually too narrow, and its spin splittings have had only one test against measurement (Sakano et al., arXiv:1205.3005)."}, "notes": ["The bands, and so the gap, were made self-consistent with spin–orbit coupling, with no atom moved.", "The crystal has an inversion, which with time reversal keeps every level twofold, so no band's spins are split.", "Coordinates of k are in the reciprocal axes of the conventional cell.", "The remaining notes are on the crystal's structure and ground state.", "The gap in r²SCAN is typically 20 to 30% too narrow, by our tests.", "With spin–orbit coupling a gap in r²SCAN is usually too narrow, so it needn't be nearer the real one than the gap without."], "caution": "Some of these results are doubtful; see the notes after them.", "structure": {"cell": {"a": 9.122, "b": 5.184, "c": 9.042, "beta": 110.47}, "sites": [["Na", "8f", 0.1262, 0.2382, 0.1262], ["H", "8f", 0.2212, 0.3004, 0.4779], ["Te", "4e", 0, 0.735, 0.25]], "relaxed_in": "r²SCAN", "starting_structure": "a calculated one from the Alexandria database"}, "values": {"r²SCAN_gap_without_the_coupling_eV": 3.45, "r²SCAN_gap_with_the_coupling_eV": 3.24, "valence_top_at": "Γ", "conduction_bottom_at": "zone-boundary point k = (1, 0, 0)", "valence_spin_splitting_meV": 0, "valence_spin_splitting_coefficient_α_eV_Å": 0, "conduction_spin_splitting_meV": 0, "conduction_spin_splitting_coefficient_α_eV_Å": 0}, "ground_state": {"method": "r²SCAN", "program": "dft", "energy_above_hull_meV_per_atom": 23, "magnetic_order": "none"}, "notes_on_the_results": {"notes": ["Without the coupling, the valence edge at Γ has three levels within 64 meV. With it, the second pair of levels there lies 45 meV lower than the first, and the third 191 meV lower. The closest fit to one threefold level has a split-off energy of 162 meV. That doesn't count as a value, since without the coupling another level lies only 115 meV beyond them, and may be among those pairs.", "Without the coupling, the conduction edge isn't a threefold level that lies clear of the other bands, so it gets no split-off energy."]}, "run_times": {"this_property": ["r²SCAN+SOC single point with band energies (10 atoms, 64 k-points, with a search for the band edges over many further k-points): 9 s on 16 vCPUs (AMD EPYC)."]}}